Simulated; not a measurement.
{"material": "amorphous Ta₂O₅", "defect": "interstitial C", "method": "These results are calculated by density functional theory, in the hybrid HSE06 unless a key names another functional. The film is modelled by 6 periodic cells, with no surface, which were chosen from 8 for a low energy and a wide gap. First the learned potential PET-MAD-S 1.6 quenched them from the melt at about 70 K/ps, with springs to keep hot anions from pairing. r²SCAN then aged each by keeping whichever of over 100 local disturbances lowered it, and r²SCAN+rVV10 relaxed it to zero stress. Plain r²SCAN then relaxed its atoms once more. Each site is a random hollow of a cell. The film only relaxes about the defect, and isn't melted or annealed with it, so an impurity that was there during growth may be bonded otherwise. The search can move the defect by a bond or more, and to another place at each charge. Our plane-wave PAW DFT code relaxed each charge at fixed volume and spin, first in r²SCAN (500 eV) from distorted starts and from the neighbouring charges' structures, and then in HSE06 (450 eV) from the best of those, at Γ. Spin–orbit coupling and zero-point motion are left out. Charged cells have Kumagai and Oba's correction, and vertical levels that of Gake et al., both in our own code, with the film's dielectric constants from perturbation theory in r²SCAN, at Γ in one to three of its cells.", "known_error": "In our tests, mostly on vacancies, H and main-group guests in oxides and nitrides, a site's thermodynamic level in HSE06 moved by 0.05 eV in VASP at the same structures (root mean square), by 0.2 in a cell four times as large, and by 0.2 with 60% more starts, which moved a mean of six sites by 0.1. Most hardly moved, and a few by 1 eV or more. Those starts moved HSE06's vertical levels by 0.4 eV, and formation energies in both HSE06 and r²SCAN by 0.2, apart from two sites in Si₃N₄. Where we compared them, HSE06's gaps of such cells lay from about 1.5 eV under measured ones (SiO₂ and AlN) to about 1 over (Nb₂O₅), so whether a level near an edge is in a real film's gap isn't settled.", "check_against_measurements": "In HSE06, eleven vertical levels in amorphous oxides were 0.9 eV from measured absorption, photoemission and detrapping energies (root mean square), which misses our bar of 0.6, though an absorption also has the attraction that these leave out. The error in a change was 1.2 eV, against 2.1 for predicting none. HSE06's thermodynamic levels in two silicate glasses failed against redox potentials in melts: under 80% of pairs were in order, and changes were worse than predicting none. A melt compensates each charge and these cells don't, and the errors follow the defect's charge, by about 1 eV for each unit.", "definitions": "A level is the Fermi level at which two relaxed charges are equal in energy, whatever barrier lies between them. A vertical level keeps the atoms of its first charge, and has no attraction between electron and hole. Each method's edges are its own highest filled and lowest empty levels of the same cell with nothing added. They can be tail states, and they and the film's own traps can lie on the miscoordinated atoms that a fast quench leaves. U is the level at which a charge gains an electron less that at which it loses one. It is given only at sites where every carrier is on or beside the defect, and the spin on the C changes in both steps with no bond between anions made or broken, so its mean needn't be the difference of the mean levels. A carrier counts as spread if under about half of it lies in a sphere of 15 atoms' volume. So small a cell can't hold a shallow, hydrogen-like state. A state with no unpaired electron is spin-restricted. Each method has its own state of each charge, which is the lowest that it found, except that one with a spread carrier has to be 0.7 eV lower to count, and one with a carrier trapped elsewhere 0.5 eV. Charges that weren't tried can be lower, as the film itself can trap further carriers. A bond is any contact within 0.45 Å of the covalent radii's sum that no third atom bridges at over 80°. Formation energies have the Fermi level at the method's own valence edge, and exchange atoms with graphite. They leave out what the glass itself gained, where undoing the defect shows a gain. If the C held all the change, its formal valence would be the charge. An atom's spin or share is that in its Voronoi cell.", "charges_tried": ["+4", "+3", "+2", "+1", "0", "−1", "−2", "−3", "−4"], "site": "6 of 6", "place_angstrom": [9.23, 5.06, 5.11], "the_host_cells_atoms_by_number_of_bonds_in_r2scan": {"O": {"2": 54, "3": 21}, "Ta": {"4": 1, "5": 9, "6": 18, "7": 2}}, "structure_before_relaxing_made_from_the_r2scan_host": {"lattice_angstrom": [[11.771, -0.259, -0.158], [-0.258, 11.714, 0.072], [-0.147, 0.063, 10.835]], "positions_angstrom": {"O1": [6.88, 5.65, 2.78], "O2": [3.8, 0.93, 8.19], "O3": [10.75, 1.14, 3.87], "O4": [6.19, 8.53, 7.12], "O5": [8.62, 11.17, 3.33], "O6": [0.07, 5.25, 7.31], "O7": [11.25, 5.93, 4.68], "O8": [5.7, 2.17, 9.89], "O9": [7.59, 6.25, 7.73], "O10": [4.79, 5.9, 7.98], "O11": [0.36, 3.97, 9.86], "O12": [8.88, 4.71, 0.42], "O13": [8.34, 9.63, 6.53], "O14": [4.68, 4.22, 3.54], "O15": [10.03, 8.7, 3.91], "O16": [6.92, 3.32, 1.42], "O17": [3.72, 3.0, 0.75], "O18": [0.02, 7.33, 10.18], "O19": [7.99, 8.76, 2.0], "O20": [2.47, 4.02, 6.28], "O21": [2.38, 10.32, 9.46], "O22": [5.54, 10.63, 3.24], "O23": [1.29, 1.76, 7.26], "O24": [2.24, 11.01, 6.67], "O25": [1.93, 5.25, 3.95], "O26": [4.18, 1.75, 5.39], "O27": [5.2, 10.63, 8.81], "O28": [0.22, 9.36, 5.98], "O29": [8.71, 3.28, 3.51], "O30": [5.91, 9.42, 0.52], "O31": [2.63, 3.12, 8.89], "O32": [11.24, 0.87, 9.79], "O33": [4.19, 6.58, 5.5], "O34": [7.0, 7.18, 4.82], "O35": [10.67, 11.43, 1.7], "O36": [6.95, 1.12, 4.34], "O37": [3.32, 9.97, 1.47], "O38": [2.08, 2.46, 3.25], "O39": [4.24, 0.28, 0.14], "O40": [1.94, 1.11, 10.06], "O41": [7.75, 3.27, 7.35], "O42": [1.88, 0.48, 1.67], "O43": [-0.07, 3.37, 5.35], "O44": [5.27, 11.01, 6.23], "O45": [9.28, 1.61, 5.73], "O46": [8.77, 1.92, 9.84], "O47": [9.37, 9.86, 0.3], "O48": [9.12, 7.62, 10.1], "O49": [10.74, 8.2, 1.55], "O50": [4.25, 6.86, 3.08], "O51": [7.81, 0.35, 7.66], "O52": [9.7, 5.87, 2.59], "O53": [6.9, 6.97, 10.6], "O54": [10.74, 9.3, 8.57], "O55": [1.86, 6.74, 6.01], "O56": [1.03, 7.52, 3.08], "O57": [8.87, 1.57, 1.63], "O58": [0.51, 10.06, 0.28], "O59": [6.21, 4.84, 5.71], "O60": [0.43, 10.75, 3.52], "O61": [9.99, 5.4, 8.98], "O62": [2.64, 8.86, 4.65], "O63": [4.86, 3.24, 7.58], "O64": [4.79, 1.31, 2.74], "O65": [1.16, 0.84, 4.98], "O66": [9.68, 7.58, 6.49], "O67": [11.65, 2.16, 1.5], "O68": [6.76, 0.35, 0.83], "O69": [10.55, 11.29, 6.5], "O70": [6.91, 4.48, 9.39], "O71": [3.49, 8.67, 7.61], "O72": [2.02, 6.32, 8.67], "O73": [3.15, 11.3, 4.21], "O74": [10.78, 2.15, 7.67], "O75": [7.52, 9.66, 9.23], "Ta76": [7.51, 8.73, 10.9], "Ta77": [8.28, 4.61, 2.24], "Ta78": [7.33, 2.0, 0.21], "Ta79": [5.55, 5.86, 4.2], "Ta80": [9.51, 9.79, 2.37], "Ta81": [8.82, 1.89, 7.7], "Ta82": [6.67, 10.31, 7.66], "Ta83": [0.74, 2.27, 9.05], "Ta84": [7.74, 7.66, 6.42], "Ta85": [3.79, 2.84, 2.63], "Ta86": [1.61, 10.39, 4.97], "Ta87": [8.26, 5.8, 9.72], "Ta88": [5.14, 0.19, 4.53], "Ta89": [2.67, 7.04, 4.08], "Ta90": [10.46, 1.18, 0.57], "Ta91": [0.7, 1.01, 3.05], "Ta92": [11.39, 1.3, 5.82], "Ta93": [3.27, 2.45, 6.86], "Ta94": [0.82, 4.99, 5.5], "Ta95": [3.26, 6.86, 7.36], "Ta96": [0.15, 5.69, 9.08], "Ta97": [8.71, 1.35, 3.82], "Ta98": [3.45, 10.6, 8.03], "Ta99": [10.39, 9.36, 6.75], "Ta100": [3.81, 2.0, 9.96], "Ta101": [5.1, 10.8, 1.44], "Ta102": [10.8, 8.6, 10.43], "Ta103": [10.94, 7.14, 3.25], "Ta104": [6.14, 4.61, 7.6], "Ta105": [2.13, 10.98, 0.42], "C106": [9.23, 5.06, 5.11]}}, "gap_in_hse06_ev": 4.88, "gap_in_r2scan_ev": 3.79, "levels": [{"charges": "+4/+3", "above_valence_edge_in_hse06_ev": 4.11, "below_conduction_edge_in_hse06_ev": 0.77, "above_valence_edge_in_r2scan_ev": 3.31, "notes_on_hse06": ["Here a carrier lies mainly on the film's atoms beyond the defect's first neighbours at charge +3, in a trap that the film has anyway or that the defect made."]}, {"charges": "+3/+2", "above_valence_edge_in_hse06_ev": 2.53, "below_conduction_edge_in_hse06_ev": 2.35, "above_valence_edge_in_r2scan_ev": 1.62, "notes_on_hse06": ["Here a carrier lies mainly on the film's atoms beyond the defect's first neighbours at charge +3, in a trap that the film has anyway or that the defect made."]}, {"charges": "+2/+1", "above_valence_edge_in_hse06_ev": 4.45, "below_conduction_edge_in_hse06_ev": 0.43, "above_valence_edge_in_r2scan_ev": 3.53}, {"charges": "+1/0", "above_valence_edge_in_hse06_ev": 3.81, "below_conduction_edge_in_hse06_ev": 1.07, "above_valence_edge_in_r2scan_ev": 3.25, "notes_on_hse06": ["Here neither charge is the lowest anywhere in the gap."]}, {"charges": "0/−1", "above_valence_edge_in_hse06_ev": 3.84, "below_conduction_edge_in_hse06_ev": 1.04, "above_valence_edge_in_r2scan_ev": 2.93, "notes_on_hse06": ["Here neither charge is the lowest anywhere in the gap."]}, {"charges": "−1/−2", "above_valence_edge_in_hse06_ev": 3.5, "below_conduction_edge_in_hse06_ev": 1.38, "above_valence_edge_in_r2scan_ev": 2.75}, {"charges": "−2/−3", "above_valence_edge_in_hse06_ev": 4.41, "below_conduction_edge_in_hse06_ev": 0.47, "above_valence_edge_in_r2scan_ev": 3.33}, {"charges": "−3/−4", "above_valence_edge_in_hse06_ev": 3.77, "below_conduction_edge_in_hse06_ev": 1.11, "above_valence_edge_in_r2scan_ev": 3.01}, {"charges": "+4/+2", "above_valence_edge_in_hse06_ev": 3.32, "below_conduction_edge_in_hse06_ev": 1.56, "above_valence_edge_in_r2scan_ev": 2.46}, {"charges": "+2/0", "above_valence_edge_in_hse06_ev": 4.13, "below_conduction_edge_in_hse06_ev": 0.75, "above_valence_edge_in_r2scan_ev": 3.39}, {"charges": "0/−2", "above_valence_edge_in_hse06_ev": 3.67, "below_conduction_edge_in_hse06_ev": 1.21, "above_valence_edge_in_r2scan_ev": 2.84}, {"charges": "−2/−4", "above_valence_edge_in_hse06_ev": 4.09, "below_conduction_edge_in_hse06_ev": 0.79, "above_valence_edge_in_r2scan_ev": 3.17}, {"charges": "+2/−2", "above_valence_edge_in_hse06_ev": 3.9, "below_conduction_edge_in_hse06_ev": 0.98, "above_valence_edge_in_r2scan_ev": 3.12}], "vertical_levels": [{"from_charge": "+1", "to_charge": "+2", "above_valence_edge_in_hse06_ev": 2.63, "below_conduction_edge_in_hse06_ev": 2.24}, {"from_charge": "0", "to_charge": "+1", "above_valence_edge_in_hse06_ev": 2.5, "below_conduction_edge_in_hse06_ev": 2.38}, {"from_charge": "−1", "to_charge": "0", "above_valence_edge_in_hse06_ev": 1.64, "below_conduction_edge_in_hse06_ev": 3.24}, {"from_charge": "−1", "to_charge": "−2", "above_valence_edge_in_hse06_ev": 4.48, "below_conduction_edge_in_hse06_ev": 0.4}, {"from_charge": "−2", "to_charge": "−1", "above_valence_edge_in_hse06_ev": 2.48, "below_conduction_edge_in_hse06_ev": 2.4}, {"from_charge": "−3", "to_charge": "−2", "above_valence_edge_in_hse06_ev": 2.18, "below_conduction_edge_in_hse06_ev": 2.7}, {"from_charge": "−3", "to_charge": "−4", "above_valence_edge_in_hse06_ev": 4.7, "below_conduction_edge_in_hse06_ev": 0.17}, {"from_charge": "−4", "to_charge": "−3", "above_valence_edge_in_hse06_ev": 2.78, "below_conduction_edge_in_hse06_ev": 2.1}], "u_by_charge_in_hse06_ev": {"+1": -0.64, "0": 0.03, "−1": -0.34, "−2": 0.91, "−3": -0.64}, "states_in_hse06": [{"charge": "+4", "unpaired_electrons": 0, "lowest_of_the_charges_tried_at_fermi_levels": "below 3.32 eV", "formation_energy_in_r2scan_ev": -7.77, "correction_included_in_hse06_ev": 1.08, "bonds_of_the_added_C": "O at 1.25, O at 1.28, O at 1.31 Å", "unpaired_electrons_tried_in_either_method": [0], "starts": {"HSE06": 1, "r²SCAN": 10}, "largest_force_ev_per_angstrom": 0.042, "relaxed_positions_of_atoms_that_moved_over_0.15_angstrom": {"O1": [6.91, 5.43, 2.83], "O4": [6.43, 8.54, 7.03], "O5": [8.63, 11.1, 3.19], "O6": [-0.41, 5.41, 6.8], "O7": [9.52, 6.25, 5.93], "O8": [5.5, 2.32, 9.69], "O9": [7.66, 6.21, 8.03], "O11": [0.43, 4.06, 9.51], "O12": [8.71, 4.12, 0.34], "O13": [8.96, 8.8, 6.62], "O14": [4.66, 4.37, 3.79], "O16": [6.51, 3.32, 1.41], "O18": [0.19, 7.11, 10.27], "O19": [8.66, 8.27, 2.13], "O20": [2.39, 4.04, 6.06], "O21": [2.38, 10.47, 9.33], "O22": [5.47, 10.84, 3.04], "O24": [2.17, 10.79, 6.51], "O25": [2.05, 5.46, 3.59], "O26": [3.99, 1.57, 5.41], "O27": [5.18, 10.49, 8.94], "O29": [8.37, 3.15, 3.85], "O30": [6.45, 9.48, 0.78], "O32": [11.16, 1.16, 9.81], "O33": [4.27, 6.8, 5.48], "O34": [7.07, 7.44, 4.61], "O35": [10.55, 11.73, 1.53], "O36": [6.94, 0.82, 4.5], "O37": [3.63, 9.92, 1.12], "O39": [4.23, 0.43, 0.19], "O41": [7.69, 3.11, 7.3], "O42": [1.82, 0.32, 1.71], "O43": [0.01, 3.37, 5.19], "O44": [4.99, 10.96, 6.3], "O45": [9.3, 1.39, 5.73], "O47": [9.74, 9.61, 0.51], "O48": [9.35, 7.39, 10.25], "O49": [11.25, 7.71, 1.67], "O50": [4.48, 7.04, 3.08], "O51": [7.9, 0.1, 7.66], "O52": [9.42, 5.5, 2.44], "O53": [7.11, 6.77, 10.9], "O54": [11.05, 9.31, 8.81], "O55": [1.93, 6.65, 5.83], "O56": [-0.27, 6.28, 4.28], "O57": [8.78, 1.97, 1.71], "O58": [0.8, 9.78, 0.5], "O59": [6.58, 5.46, 5.92], "O60": [-0.06, 10.74, 3.4], "O61": [10.0, 5.17, 9.03], "O62": [1.98, 8.7, 3.92], "O63": [4.91, 3.39, 7.18], "O64": [4.71, 1.53, 2.99], "O65": [1.11, 0.72, 4.78], "O66": [10.94, 7.1, 7.44], "O67": [11.64, 2.39, 1.5], "O68": [6.78, 0.63, 0.56], "O69": [10.73, 11.22, 6.59], "O70": [6.9, 4.32, 9.43], "O72": [1.9, 6.21, 8.34], "O73": [3.11, 11.0, 4.16], "O75": [7.69, 9.44, 9.39], "Ta76": [7.82, 8.47, 11.17], "Ta77": [8.13, 4.12, 2.26], "Ta78": [7.17, 2.39, -0.05], "Ta79": [5.72, 6.01, 4.12], "Ta80": [9.89, 9.94, 2.54], "Ta82": [6.71, 10.15, 8.04], "Ta84": [7.69, 7.34, 6.34], "Ta85": [3.8, 3.04, 2.71], "Ta86": [1.42, 10.39, 4.76], "Ta87": [8.36, 5.65, 9.82], "Ta89": [2.87, 7.09, 4.09], "Ta90": [10.33, 1.54, 0.55], "Ta91": [0.65, 1.18, 2.84], "Ta94": [0.96, 4.99, 5.13], "Ta96": [0.13, 5.84, 8.95], "Ta97": [8.61, 1.25, 3.89], "Ta98": [3.47, 10.73, 7.82], "Ta99": [10.72, 9.41, 6.96], "Ta100": [3.67, 2.12, 10.07], "Ta101": [5.34, 10.9, 1.23], "Ta102": [11.03, 8.5, 10.56], "Ta103": [10.33, 7.01, 3.08], "Ta105": [2.28, 10.93, 0.31], "C106": [10.56, 6.2, 6.61]}}, {"charge": "+3", "unpaired_electrons": 1, "carriers": "some trapped elsewhere in the film", "formation_energy_in_r2scan_ev": -4.45, "correction_included_in_hse06_ev": 0.63, "bonds_of_the_added_C": "O at 1.25, O at 1.28, O at 1.30 Å", "atoms_with_most_spin": [{"atom": "Ta94", "spin": 0.56, "from_the_added_atom_angstrom": 3.1, "bonds": "O at 1.92, O at 1.99, O at 2.00, O at 2.04, O at 2.10, O at 2.23 Å"}], "other_minima": [{"uncorrected_energy_over_this_in_hse06_ev": 0.1, "unpaired_electrons": 1}, {"uncorrected_energy_over_this_in_hse06_ev": 0.89, "unpaired_electrons": 1, "carriers": "on or beside the defect"}, {"uncorrected_energy_over_this_in_hse06_ev": 1.69, "unpaired_electrons": 1}], "unpaired_electrons_tried_in_either_method": [1], "starts": {"HSE06": 4, "r²SCAN": 24}, "largest_force_ev_per_angstrom": 0.043, "relaxed_positions_of_atoms_that_moved_over_0.15_angstrom": {"O1": [6.92, 5.45, 2.83], "O4": [6.41, 8.54, 7.04], "O5": [8.62, 11.12, 3.17], "O6": [-0.49, 5.41, 6.81], "O7": [9.48, 6.28, 5.9], "O8": [5.51, 2.33, 9.69], "O9": [7.66, 6.22, 8.03], "O11": [0.43, 4.07, 9.49], "O12": [8.7, 4.14, 0.35], "O13": [8.93, 8.83, 6.62], "O14": [4.66, 4.39, 3.75], "O16": [6.51, 3.33, 1.41], "O18": [0.18, 7.13, 10.23], "O19": [8.65, 8.29, 2.11], "O20": [2.45, 4.01, 6.0], "O21": [2.38, 10.48, 9.33], "O22": [5.48, 10.87, 3.03], "O24": [2.18, 10.78, 6.5], "O25": [2.06, 5.56, 3.52], "O26": [4.01, 1.56, 5.42], "O27": [5.18, 10.5, 8.95], "O29": [8.35, 3.16, 3.85], "O30": [6.45, 9.49, 0.77], "O31": [2.68, 3.14, 8.74], "O32": [11.17, 1.17, 9.82], "O33": [4.29, 6.74, 5.49], "O34": [7.05, 7.46, 4.6], "O35": [10.55, 11.75, 1.52], "O36": [6.94, 0.82, 4.5], "O37": [3.63, 9.94, 1.11], "O38": [2.06, 2.58, 3.15], "O39": [4.24, 0.44, 0.19], "O41": [7.71, 3.13, 7.31], "O42": [1.82, 0.33, 1.71], "O43": [0.03, 3.34, 5.22], "O44": [5.01, 10.95, 6.31], "O45": [9.3, 1.41, 5.73], "O47": [9.74, 9.63, 0.49], "O48": [9.34, 7.4, 10.24], "O49": [11.25, 7.73, 1.66], "O50": [4.51, 7.09, 3.1], "O51": [7.89, 0.11, 7.66], "O52": [9.45, 5.5, 2.46], "O53": [7.11, 6.78, 10.89], "O54": [11.04, 9.32, 8.81], "O55": [1.94, 6.73, 5.84], "O56": [-0.25, 6.37, 4.3], "O57": [8.78, 1.98, 1.71], "O58": [0.79, 9.8, 0.49], "O59": [6.6, 5.47, 5.92], "O60": [-0.07, 10.75, 3.4], "O61": [9.99, 5.17, 9.05], "O62": [1.94, 8.73, 3.88], "O63": [4.93, 3.38, 7.19], "O64": [4.7, 1.54, 2.99], "O65": [1.11, 0.72, 4.77], "O66": [10.9, 7.11, 7.42], "O67": [11.64, 2.41, 1.5], "O68": [6.79, 0.64, 0.55], "O69": [10.71, 11.23, 6.6], "O70": [6.91, 4.32, 9.43], "O72": [1.91, 6.2, 8.33], "O73": [3.12, 11.0, 4.16], "O75": [7.69, 9.45, 9.37], "Ta76": [7.82, 8.49, 11.16], "Ta77": [8.13, 4.15, 2.27], "Ta78": [7.18, 2.41, -0.05], "Ta79": [5.71, 6.03, 4.11], "Ta80": [9.88, 9.96, 2.53], "Ta82": [6.69, 10.16, 8.02], "Ta84": [7.67, 7.35, 6.33], "Ta85": [3.8, 3.06, 2.69], "Ta86": [1.41, 10.39, 4.74], "Ta87": [8.36, 5.66, 9.82], "Ta89": [2.86, 7.11, 4.1], "Ta90": [10.34, 1.55, 0.55], "Ta91": [0.65, 1.19, 2.85], "Ta94": [0.94, 5.02, 5.14], "Ta96": [0.13, 5.85, 8.91], "Ta98": [3.47, 10.75, 7.82], "Ta99": [10.7, 9.42, 6.96], "Ta100": [3.69, 2.12, 10.05], "Ta101": [5.34, 10.91, 1.22], "Ta102": [11.03, 8.51, 10.56], "Ta103": [10.34, 7.03, 3.08], "Ta105": [2.28, 10.94, 0.31], "C106": [10.51, 6.21, 6.61]}}, {"charge": "+2", "unpaired_electrons": 0, "carriers": "on or beside the defect", "lowest_of_the_charges_tried_at_fermi_levels": "above 3.32 eV and below 3.90 eV", "formation_energy_in_r2scan_ev": -2.84, "correction_included_in_hse06_ev": 0.32, "bonds_of_the_added_C": "O at 1.12, Ta at 2.91 Å", "other_minima": [{"uncorrected_energy_over_this_in_hse06_ev": 0.23, "unpaired_electrons": 0}], "unpaired_electrons_tried_in_either_method": [0, 2], "starts": {"HSE06": 2, "r²SCAN": 33}, "largest_force_ev_per_angstrom": 0.017, "relaxed_positions_of_atoms_that_moved_over_0.15_angstrom": {"O1": [6.76, 5.53, 2.91], "O3": [10.75, 1.33, 3.79], "O4": [6.28, 8.46, 7.52], "O5": [8.72, 11.24, 3.2], "O6": [0.14, 5.42, 7.28], "O7": [9.48, 4.27, 6.27], "O9": [7.73, 6.18, 7.94], "O10": [4.92, 5.93, 8.21], "O12": [9.12, 4.45, 0.54], "O13": [8.38, 9.46, 6.91], "O14": [4.53, 4.37, 3.72], "O15": [9.7, 9.26, 4.48], "O19": [8.48, 8.56, 2.4], "O21": [2.46, 10.45, 9.36], "O22": [5.42, 10.75, 3.13], "O24": [2.19, 10.83, 6.58], "O25": [1.92, 5.7, 3.87], "O30": [6.26, 9.23, 0.86], "O33": [4.3, 6.72, 5.72], "O34": [7.0, 7.3, 4.95], "O35": [10.65, 11.64, 1.54], "O37": [3.46, 9.83, 1.21], "O38": [2.04, 2.62, 3.09], "O41": [7.53, 3.0, 7.43], "O42": [1.82, 0.29, 1.72], "O43": [0.02, 3.52, 5.33], "O44": [4.93, 11.01, 6.24], "O47": [9.81, 9.45, 0.62], "O49": [11.04, 8.16, 2.73], "O50": [4.45, 7.08, 3.33], "O51": [7.95, 0.16, 7.79], "O52": [9.32, 5.95, 2.85], "O53": [7.34, 6.65, 11.25], "O54": [10.75, 9.23, 8.33], "O55": [1.99, 6.82, 6.16], "O56": [-0.42, 6.36, 4.78], "O58": [0.6, 9.83, 0.27], "O59": [6.32, 4.96, 5.91], "O60": [-0.01, 10.87, 3.54], "O61": [10.1, 5.27, 9.08], "O62": [2.15, 8.86, 4.1], "O64": [4.72, 1.55, 2.94], "O65": [1.16, 0.9, 4.81], "O66": [9.63, 7.49, 6.09], "O67": [11.67, 2.34, 1.42], "O69": [10.66, 11.31, 6.33], "O70": [7.07, 4.37, 9.52], "O71": [3.57, 8.69, 7.76], "O72": [2.14, 6.22, 8.79], "O75": [7.73, 9.63, 9.76], "Ta76": [7.84, 8.46, 11.44], "Ta79": [5.63, 5.89, 4.33], "Ta80": [10.04, 9.95, 2.6], "Ta82": [6.91, 10.11, 8.24], "Ta84": [7.72, 7.58, 6.61], "Ta85": [3.79, 3.04, 2.62], "Ta86": [1.49, 10.51, 4.86], "Ta87": [8.46, 5.66, 9.9], "Ta89": [2.89, 7.19, 4.37], "Ta90": [10.4, 1.41, 0.48], "Ta91": [0.68, 1.2, 2.86], "Ta92": [11.4, 1.44, 5.68], "Ta94": [0.91, 5.16, 5.51], "Ta95": [3.41, 6.89, 7.57], "Ta98": [3.57, 10.71, 7.87], "Ta99": [10.38, 9.48, 6.38], "Ta101": [5.21, 10.68, 1.33], "Ta102": [10.87, 8.63, 10.06], "Ta103": [10.05, 7.25, 3.99], "Ta104": [6.2, 4.58, 7.76], "Ta105": [2.18, 10.87, 0.32], "C106": [9.05, 5.0, 5.54]}}, {"charge": "+1", "unpaired_electrons": 1, "carriers": "on or beside the defect", "formation_energy_in_r2scan_ev": 0.69, "correction_included_in_hse06_ev": 0.11, "bonds_of_the_added_C": "O at 1.15, Ta at 2.27, Ta at 2.65 Å", "atoms_with_most_spin": [{"atom": "C106", "spin": 0.32}, {"atom": "O7", "spin": 0.22, "from_the_added_atom_angstrom": 1.2, "bonds": "C at 1.15 Å"}, {"atom": "Ta84", "spin": 0.2, "from_the_added_atom_angstrom": 2.3, "bonds": "O at 1.89, O at 1.93, O at 1.99, O at 2.04, O at 2.10, C at 2.27 Å"}], "other_minima": [{"uncorrected_energy_over_this_in_hse06_ev": 0.07, "unpaired_electrons": 1, "carriers": "some trapped elsewhere in the film"}], "unpaired_electrons_tried_in_either_method": [1], "starts": {"HSE06": 3, "r²SCAN": 34}, "largest_force_ev_per_angstrom": 0.022, "relaxed_positions_of_atoms_that_moved_over_0.15_angstrom": {"O1": [6.91, 5.62, 2.98], "O3": [10.75, 1.28, 3.78], "O4": [6.38, 8.32, 7.59], "O5": [8.75, 11.13, 3.24], "O6": [0.03, 5.42, 7.22], "O7": [9.26, 4.78, 5.7], "O8": [5.58, 2.25, 9.79], "O9": [7.68, 6.12, 8.05], "O10": [4.87, 5.88, 8.18], "O11": [0.41, 3.91, 9.71], "O12": [8.8, 4.17, 0.45], "O13": [8.27, 9.53, 6.62], "O14": [4.58, 4.44, 3.66], "O15": [9.84, 8.9, 4.45], "O16": [6.6, 3.36, 1.45], "O18": [0.06, 7.42, 9.86], "O19": [8.6, 8.38, 2.34], "O20": [2.42, 4.06, 6.13], "O21": [2.48, 10.47, 9.35], "O22": [5.46, 10.84, 3.03], "O24": [2.25, 10.85, 6.56], "O25": [1.89, 5.63, 3.85], "O26": [4.07, 1.65, 5.44], "O29": [8.48, 3.17, 3.57], "O30": [6.38, 9.36, 0.81], "O33": [4.25, 6.72, 5.69], "O34": [6.82, 7.5, 4.92], "O35": [10.65, 11.65, 1.55], "O36": [6.96, 0.91, 4.4], "O37": [3.56, 9.88, 1.14], "O38": [2.05, 2.63, 3.06], "O41": [7.6, 3.07, 7.36], "O42": [1.82, 0.27, 1.74], "O44": [4.96, 10.98, 6.22], "O47": [9.76, 9.56, 0.59], "O48": [9.3, 7.49, 10.21], "O49": [11.15, 8.14, 2.38], "O50": [4.38, 7.11, 3.29], "O51": [7.94, 0.17, 7.75], "O52": [9.53, 5.68, 2.5], "O53": [7.26, 6.69, 11.13], "O54": [10.72, 9.53, 8.42], "O55": [1.95, 6.78, 6.14], "O56": [-0.37, 6.43, 4.68], "O58": [0.64, 9.82, 0.28], "O59": [6.32, 5.1, 5.89], "O60": [-0.03, 10.81, 3.55], "O61": [10.08, 5.21, 9.22], "O62": [2.05, 8.81, 4.09], "O63": [4.83, 3.35, 7.42], "O64": [4.72, 1.58, 2.96], "O65": [1.19, 0.87, 4.78], "O66": [9.76, 7.59, 6.88], "O67": [11.64, 2.35, 1.41], "O68": [6.74, 0.55, 0.59], "O69": [10.63, 11.29, 6.28], "O70": [6.99, 4.26, 9.53], "O71": [3.56, 8.67, 7.75], "O72": [2.11, 6.18, 8.75], "O73": [3.12, 11.13, 4.13], "O75": [7.81, 9.56, 9.63], "Ta76": [7.87, 8.46, 11.37], "Ta77": [8.12, 4.41, 2.26], "Ta78": [7.27, 2.33, 0.05], "Ta79": [5.66, 6.05, 4.32], "Ta80": [10.07, 9.92, 2.57], "Ta82": [6.95, 10.06, 8.13], "Ta84": [7.8, 7.56, 6.53], "Ta85": [3.81, 3.08, 2.62], "Ta86": [1.49, 10.5, 4.86], "Ta87": [8.39, 5.65, 9.85], "Ta89": [2.82, 7.15, 4.35], "Ta90": [10.36, 1.42, 0.49], "Ta91": [0.69, 1.22, 2.85], "Ta95": [3.39, 6.88, 7.54], "Ta98": [3.61, 10.72, 7.87], "Ta99": [10.38, 9.34, 6.43], "Ta101": [5.31, 10.83, 1.22], "Ta102": [10.86, 8.72, 10.05], "Ta103": [10.17, 7.11, 3.54], "Ta105": [2.22, 10.88, 0.31], "C106": [8.91, 5.86, 5.51]}}, {"charge": "0", "unpaired_electrons": 0, "carriers": "on or beside the defect", "formation_energy_in_r2scan_ev": 3.94, "bonds_of_the_added_C": "O at 1.38, O at 1.40, Ta at 2.18, Ta at 2.30 Å", "other_minima": [{"uncorrected_energy_over_this_in_hse06_ev": 0.17, "unpaired_electrons": 0}], "unpaired_electrons_tried_in_either_method": [0, 2], "starts": {"HSE06": 2, "r²SCAN": 41}, "largest_force_ev_per_angstrom": 0.032, "relaxed_positions_of_atoms_that_moved_over_0.15_angstrom": {"O1": [6.84, 5.58, 2.94], "O4": [6.12, 8.4, 7.06], "O5": [8.48, 11.34, 3.17], "O6": [0.08, 5.15, 7.46], "O7": [11.2, 6.15, 5.08], "O8": [5.55, 2.36, 9.88], "O9": [7.54, 6.19, 7.97], "O10": [4.78, 5.82, 8.14], "O12": [8.95, 4.78, 0.53], "O13": [8.49, 9.03, 6.54], "O15": [10.03, 9.13, 3.84], "O18": [0.03, 7.26, 10.38], "O20": [2.39, 3.89, 6.24], "O22": [5.7, 10.76, 3.07], "O24": [2.45, 11.02, 6.63], "O25": [1.62, 5.31, 4.01], "O27": [5.3, 10.63, 8.5], "O28": [0.41, 9.45, 5.96], "O29": [8.86, 3.35, 3.5], "O30": [5.94, 9.57, 0.36], "O33": [4.08, 6.42, 5.6], "O34": [6.5, 7.48, 4.59], "O36": [6.96, 1.37, 4.25], "O41": [7.61, 3.13, 7.29], "O42": [1.89, 0.64, 1.59], "O44": [5.78, 10.96, 5.93], "O50": [4.04, 6.78, 3.13], "O51": [8.04, 0.15, 7.62], "O52": [9.65, 6.0, 2.82], "O54": [10.8, 8.96, 8.46], "O55": [1.83, 6.67, 6.17], "O56": [0.93, 7.71, 3.39], "O57": [8.86, 1.72, 1.51], "O59": [6.45, 5.35, 5.91], "O60": [0.72, 10.77, 3.39], "O62": [2.8, 8.82, 4.8], "O63": [4.87, 3.32, 7.36], "O66": [9.09, 6.63, 5.69], "O68": [6.72, 0.57, 0.66], "O69": [10.52, 11.14, 6.45], "O70": [7.03, 4.32, 9.5], "O73": [3.34, 11.23, 4.2], "O75": [7.53, 9.53, 9.13], "Ta78": [7.3, 2.26, 0.09], "Ta79": [5.39, 5.95, 4.18], "Ta80": [9.38, 9.93, 2.28], "Ta82": [6.82, 10.11, 7.48], "Ta84": [7.4, 7.24, 6.22], "Ta86": [1.79, 10.4, 4.91], "Ta88": [5.33, 0.2, 4.44], "Ta89": [2.52, 7.03, 4.28], "Ta94": [0.82, 4.85, 5.67], "Ta99": [10.52, 9.18, 6.66], "Ta100": [3.71, 2.09, 10.02], "Ta101": [5.17, 10.94, 1.31], "Ta103": [10.83, 7.34, 3.48], "C106": [10.36, 7.15, 5.59]}}, {"charge": "−1", "unpaired_electrons": 1, "carriers": "on or beside the defect", "formation_energy_in_r2scan_ev": 6.87, "correction_included_in_hse06_ev": -0.05, "bonds_of_the_added_C": "O at 1.29, Ta at 1.99, Ta at 2.24 Å", "atoms_with_most_spin": [{"atom": "C106", "spin": 0.51}, {"atom": "O7", "spin": 0.18, "from_the_added_atom_angstrom": 1.3, "bonds": "C at 1.29, Ta at 2.13, Ta at 2.25 Å"}, {"atom": "Ta77", "spin": 0.16, "from_the_added_atom_angstrom": 2.0, "bonds": "O at 1.83, O at 1.91, C at 1.99, O at 2.02, O at 2.12 Å"}], "unpaired_electrons_tried_in_either_method": [1, 3], "starts": {"HSE06": 1, "r²SCAN": 40}, "largest_force_ev_per_angstrom": 0.019, "relaxed_positions_of_atoms_that_moved_over_0.15_angstrom": {"O1": [6.98, 5.52, 3.04], "O3": [10.77, 1.3, 3.88], "O5": [8.85, 11.1, 3.43], "O6": [-0.2, 5.48, 7.37], "O7": [11.05, 5.88, 4.66], "O8": [5.82, 2.37, 9.97], "O9": [7.53, 6.24, 7.16], "O11": [0.49, 3.96, 9.76], "O12": [8.34, 4.03, 0.88], "O13": [8.26, 9.78, 6.5], "O14": [4.52, 4.21, 3.53], "O15": [10.23, 8.5, 3.77], "O16": [6.05, 2.93, 1.78], "O18": [0.0, 7.44, 10.0], "O19": [8.3, 8.8, 2.14], "O20": [2.45, 4.09, 6.48], "O21": [2.53, 10.33, 9.4], "O22": [5.5, 10.48, 3.34], "O24": [2.13, 10.9, 6.68], "O25": [1.79, 5.15, 4.11], "O29": [8.5, 3.06, 3.56], "O30": [6.06, 9.48, 0.7], "O33": [4.02, 6.55, 5.48], "O34": [6.63, 7.38, 4.69], "O35": [10.71, 11.62, 1.61], "O36": [6.93, 0.87, 4.44], "O38": [2.21, 2.43, 3.03], "O42": [1.79, 0.29, 1.71], "O43": [-0.13, 3.47, 5.49], "O44": [5.09, 10.92, 6.35], "O49": [10.97, 8.31, 1.43], "O50": [4.06, 6.81, 3.07], "O51": [7.83, 0.37, 7.81], "O52": [9.72, 5.93, 1.52], "O53": [7.07, 6.93, 11.21], "O54": [10.54, 9.37, 8.49], "O56": [0.92, 7.08, 2.88], "O58": [0.56, 10.1, 0.03], "O59": [6.04, 4.84, 5.66], "O60": [0.04, 10.8, 3.56], "O61": [10.03, 5.22, 9.55], "O62": [2.2, 8.82, 4.37], "O64": [4.67, 1.01, 2.76], "O66": [9.54, 7.7, 6.25], "O67": [11.6, 2.35, 1.53], "O69": [10.6, 11.29, 6.35], "O70": [7.16, 4.97, 9.36], "O73": [3.08, 11.13, 4.32], "O75": [7.57, 9.62, 9.38], "Ta76": [7.62, 8.73, 11.17], "Ta77": [8.66, 4.81, 2.82], "Ta78": [7.21, 2.23, 0.62], "Ta80": [9.89, 9.92, 2.41], "Ta81": [8.82, 1.91, 7.89], "Ta82": [6.74, 10.29, 7.91], "Ta84": [7.6, 7.81, 6.19], "Ta85": [4.01, 2.74, 2.5], "Ta86": [1.4, 10.44, 4.95], "Ta87": [8.45, 5.68, 10.51], "Ta88": [5.08, 0.05, 4.59], "Ta89": [2.49, 6.99, 4.07], "Ta90": [10.4, 1.38, 0.54], "Ta91": [0.69, 1.17, 2.95], "Ta93": [3.45, 2.46, 6.92], "Ta94": [0.93, 4.94, 5.75], "Ta97": [8.68, 1.24, 3.96], "Ta98": [3.52, 10.55, 7.89], "Ta102": [10.77, 8.71, 10.3], "Ta103": [10.83, 6.99, 2.85], "Ta104": [6.33, 4.77, 7.57], "C106": [9.91, 5.47, 4.21]}}, {"charge": "−2", "unpaired_electrons": 0, "carriers": "on or beside the defect", "lowest_of_the_charges_tried_at_fermi_levels": "above 3.90 eV and below 4.09 eV", "formation_energy_in_r2scan_ev": 9.62, "correction_included_in_hse06_ev": 0.02, "bonds_of_the_added_C": "O at 1.34, Ta at 1.90, Ta at 2.15 Å", "unpaired_electrons_tried_in_either_method": [0, 2], "starts": {"HSE06": 1, "r²SCAN": 26}, "largest_force_ev_per_angstrom": 0.053, "relaxed_positions_of_atoms_that_moved_over_0.15_angstrom": {"O1": [6.97, 5.51, 3.04], "O5": [8.84, 11.1, 3.43], "O6": [-0.2, 5.45, 7.4], "O7": [11.07, 5.92, 4.73], "O8": [5.83, 2.38, 9.97], "O9": [7.54, 6.22, 7.12], "O11": [0.5, 3.95, 9.79], "O12": [8.32, 4.02, 0.82], "O13": [8.28, 9.77, 6.47], "O14": [4.49, 4.2, 3.51], "O15": [10.22, 8.51, 3.77], "O16": [6.03, 2.93, 1.78], "O18": [0.01, 7.43, 10.03], "O19": [8.26, 8.81, 2.13], "O20": [2.41, 4.09, 6.45], "O21": [2.53, 10.33, 9.39], "O22": [5.5, 10.5, 3.33], "O25": [1.8, 5.15, 4.11], "O29": [8.53, 3.06, 3.56], "O30": [6.05, 9.49, 0.68], "O33": [4.02, 6.55, 5.47], "O34": [6.62, 7.39, 4.68], "O35": [10.7, 11.6, 1.61], "O36": [6.92, 0.89, 4.44], "O38": [2.19, 2.43, 3.01], "O42": [1.79, 0.3, 1.69], "O43": [-0.15, 3.46, 5.5], "O44": [5.1, 10.92, 6.33], "O49": [10.95, 8.3, 1.44], "O50": [4.07, 6.8, 3.04], "O52": [9.7, 5.95, 1.5], "O53": [7.05, 6.94, 11.18], "O54": [10.56, 9.36, 8.5], "O56": [0.92, 7.08, 2.88], "O58": [0.57, 10.09, 0.04], "O59": [6.03, 4.83, 5.64], "O60": [0.07, 10.8, 3.56], "O61": [10.03, 5.21, 9.56], "O62": [2.22, 8.81, 4.36], "O64": [4.66, 1.01, 2.75], "O66": [9.57, 7.69, 6.29], "O67": [11.59, 2.33, 1.52], "O70": [7.15, 4.99, 9.33], "O73": [3.08, 11.14, 4.31], "Ta76": [7.61, 8.73, 11.15], "Ta77": [8.74, 4.84, 2.84], "Ta78": [7.21, 2.26, 0.62], "Ta80": [9.87, 9.89, 2.42], "Ta81": [8.82, 1.9, 7.88], "Ta82": [6.75, 10.28, 7.88], "Ta84": [7.62, 7.79, 6.16], "Ta85": [3.99, 2.74, 2.48], "Ta86": [1.41, 10.42, 4.93], "Ta87": [8.43, 5.67, 10.5], "Ta88": [5.07, 0.07, 4.59], "Ta89": [2.5, 6.97, 4.06], "Ta90": [10.39, 1.35, 0.54], "Ta91": [0.68, 1.15, 2.95], "Ta93": [3.41, 2.5, 6.9], "Ta94": [0.85, 4.99, 5.71], "Ta97": [8.68, 1.25, 3.96], "Ta98": [3.52, 10.56, 7.88], "Ta100": [3.97, 1.98, 9.9], "Ta103": [10.82, 6.94, 2.88], "Ta104": [6.32, 4.77, 7.54], "C106": [9.93, 5.48, 4.18]}}, {"charge": "−3", "unpaired_electrons": 1, "carriers": "on or beside the defect", "formation_energy_in_r2scan_ev": 12.96, "correction_included_in_hse06_ev": 0.1, "bonds_of_the_added_C": "Ta at 1.99, Ta at 2.17, Ta at 2.23 Å", "atoms_with_most_spin": [{"atom": "C106", "spin": 0.62}, {"atom": "Ta77", "spin": 0.1, "from_the_added_atom_angstrom": 2.0, "bonds": "O at 1.84, O at 1.87, O at 1.98, C at 1.99, O at 2.31 Å"}], "unpaired_electrons_tried_in_either_method": [1], "starts": {"HSE06": 1, "r²SCAN": 25}, "largest_force_ev_per_angstrom": 0.014, "relaxed_positions_of_atoms_that_moved_over_0.15_angstrom": {"O1": [6.65, 5.43, 2.73], "O4": [6.34, 8.45, 6.84], "O6": [-0.23, 5.47, 7.38], "O7": [11.07, 5.7, 4.42], "O8": [5.84, 2.43, 9.96], "O9": [7.57, 6.1, 6.93], "O11": [0.49, 3.97, 9.79], "O12": [8.23, 4.15, 0.78], "O13": [8.42, 9.62, 6.31], "O14": [4.38, 4.21, 3.43], "O15": [10.08, 8.86, 3.85], "O16": [6.03, 2.94, 1.76], "O17": [3.64, 2.96, 0.57], "O19": [8.01, 8.91, 2.06], "O25": [1.75, 5.22, 4.03], "O27": [5.27, 10.45, 8.69], "O29": [8.7, 3.35, 3.75], "O30": [5.99, 9.57, 0.54], "O32": [11.31, 0.98, 9.95], "O33": [3.93, 6.52, 5.44], "O34": [6.45, 7.32, 4.56], "O35": [10.58, 11.57, 1.67], "O37": [3.38, 10.12, 1.47], "O38": [2.2, 2.4, 3.08], "O41": [7.63, 3.15, 7.47], "O42": [1.72, 0.47, 1.56], "O43": [-0.15, 3.42, 5.58], "O48": [9.14, 7.55, 10.24], "O49": [10.73, 8.36, 1.55], "O50": [3.94, 6.83, 2.98], "O51": [7.96, 0.19, 7.77], "O52": [9.78, 5.9, 1.8], "O53": [7.0, 6.96, 11.09], "O54": [10.62, 9.39, 8.61], "O55": [1.65, 6.78, 6.05], "O56": [0.76, 7.47, 3.18], "O57": [8.82, 1.72, 1.78], "O59": [5.93, 4.76, 5.54], "O61": [10.01, 5.2, 9.57], "O62": [2.47, 8.85, 4.6], "O64": [4.69, 1.02, 2.67], "O67": [11.59, 2.31, 1.57], "O70": [7.16, 5.06, 9.18], "O75": [7.5, 9.37, 9.13], "Ta77": [8.42, 5.0, 2.91], "Ta78": [7.21, 2.31, 0.61], "Ta79": [5.31, 5.91, 4.07], "Ta81": [8.79, 1.81, 7.91], "Ta82": [6.75, 10.09, 7.55], "Ta84": [7.91, 7.55, 5.88], "Ta85": [3.96, 2.75, 2.42], "Ta87": [8.36, 5.67, 10.4], "Ta89": [2.41, 7.02, 4.07], "Ta90": [10.38, 1.36, 0.61], "Ta94": [0.63, 5.09, 5.56], "Ta97": [8.7, 1.42, 3.96], "Ta100": [3.99, 1.99, 9.81], "Ta101": [5.17, 10.95, 1.51], "Ta103": [10.61, 7.11, 3.12], "Ta104": [6.25, 4.69, 7.39], "C106": [8.78, 6.46, 4.23]}}, {"charge": "−4", "unpaired_electrons": 0, "carriers": "on or beside the defect", "lowest_of_the_charges_tried_at_fermi_levels": "above 4.09 eV", "formation_energy_in_r2scan_ev": 15.96, "correction_included_in_hse06_ev": 0.42, "bonds_of_the_added_C": "Ta at 1.92, Ta at 2.09, Ta at 2.11 Å", "unpaired_electrons_tried_in_either_method": [0], "starts": {"HSE06": 1, "r²SCAN": 11}, "largest_force_ev_per_angstrom": 0.012, "relaxed_positions_of_atoms_that_moved_over_0.15_angstrom": {"O1": [6.56, 5.46, 2.69], "O2": [3.93, 0.87, 8.13], "O4": [6.38, 8.4, 6.85], "O5": [8.65, 11.31, 3.41], "O6": [-0.22, 5.45, 7.42], "O7": [11.15, 5.74, 4.47], "O8": [5.84, 2.44, 9.96], "O9": [7.59, 6.03, 6.81], "O11": [0.51, 3.96, 9.81], "O12": [8.17, 4.15, 0.71], "O13": [8.42, 9.62, 6.25], "O14": [4.33, 4.19, 3.4], "O15": [10.08, 8.89, 3.84], "O16": [6.01, 2.93, 1.77], "O17": [3.63, 2.94, 0.56], "O19": [7.96, 8.97, 2.04], "O21": [2.51, 10.23, 9.48], "O25": [1.77, 5.19, 4.05], "O27": [5.28, 10.44, 8.63], "O29": [8.65, 3.39, 3.76], "O30": [5.96, 9.57, 0.49], "O32": [11.32, 0.97, 9.95], "O33": [3.9, 6.52, 5.43], "O34": [6.36, 7.33, 4.56], "O35": [10.59, 11.57, 1.68], "O37": [3.38, 10.13, 1.48], "O38": [2.18, 2.38, 3.09], "O40": [2.03, 1.05, 9.93], "O41": [7.62, 3.13, 7.48], "O42": [1.72, 0.5, 1.54], "O43": [-0.14, 3.41, 5.6], "O44": [5.46, 10.97, 6.15], "O49": [10.67, 8.35, 1.54], "O50": [3.88, 6.83, 2.95], "O51": [7.99, 0.18, 7.77], "O52": [9.8, 5.85, 1.77], "O53": [7.02, 6.97, 11.1], "O54": [10.62, 9.38, 8.61], "O55": [1.63, 6.78, 6.07], "O56": [0.75, 7.47, 3.15], "O57": [8.83, 1.75, 1.77], "O59": [5.88, 4.73, 5.51], "O61": [10.03, 5.2, 9.58], "O62": [2.46, 8.85, 4.63], "O64": [4.68, 1.01, 2.66], "O67": [11.59, 2.31, 1.56], "O70": [7.18, 5.13, 9.11], "O73": [3.2, 11.21, 4.35], "O74": [10.77, 2.04, 7.77], "O75": [7.5, 9.38, 9.12], "Ta77": [8.38, 5.08, 2.88], "Ta78": [7.21, 2.32, 0.61], "Ta79": [5.27, 5.92, 4.04], "Ta80": [9.49, 9.96, 2.39], "Ta81": [8.79, 1.8, 7.9], "Ta82": [6.78, 10.06, 7.49], "Ta84": [7.93, 7.51, 5.78], "Ta85": [3.94, 2.72, 2.41], "Ta87": [8.36, 5.69, 10.37], "Ta89": [2.36, 7.02, 4.04], "Ta90": [10.39, 1.35, 0.61], "Ta94": [0.64, 5.09, 5.58], "Ta97": [8.7, 1.49, 3.95], "Ta100": [4.0, 1.99, 9.79], "Ta101": [5.18, 10.95, 1.49], "Ta103": [10.53, 7.08, 3.15], "Ta104": [6.26, 4.69, 7.33], "C106": [8.75, 6.51, 4.11]}}]}